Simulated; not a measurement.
{"step": "Si3H8* → SiH3SiHSiH3* + H*", "covered_by": "Si*, 14 in the cell, or 14.4 a nm²", "face": "CsCl-type RuSi(110)", "about": "Part of a network of reactions for the thermal atomic layer deposition of RuSi on itself. The slab was cut from the crystal at rev-vdW-DF2's lattice (a = 2.931 Å), and is 6.3 Å thick, with its lowest 50% of atoms held and Ru and Si outermost. In rev-vdW-DF2 it had the lowest surface energy of 8 endings of 5 low-index faces that aren't polar, each in its smallest cell, at chemical potentials midway between those of the film's equilibria with its two neighbouring solids. In rev-vdW-DF2's tests of this slab with Cl, CO and an adatom, a finer k-mesh than the energies' moved an energy of adsorption by up to 0.03 eV (1.5%), a wider cell (where the site was the same) by 0.02 eV (1.1%), and more held layers by 0.04 eV (2.2%), where the percentages are of those energies' mean size. The film is taken to be this form of the crystal, though it may grow in another, or be amorphous.", "method": "Plane-wave PAW DFT in our DFT code. rev-vdW-DF2 made the structures and vibrations, from starts that learned potentials proposed, and r²SCAN+rVV10, optB88-vdW and RPBE are single points on those structures. optB88-vdW is close kin to rev-vdW-DF2, so their agreement shows little. RPBE has no dispersion, so it binds large fragments too weakly, to the slab and to each other. A star marks what is adsorbed. Energies are electronic, with no zero-point energy unless they say so. PET-MAD ran with D3 dispersion. The slab is Ru32Si32, with its lowest 32 atoms held, in a cell of 0.97 nm² by 27.5 Å, with a dipole correction. Its k-mesh is 2×2 shifted for structures and 3×3 for energies, which are extrapolated from a Gaussian smearing of 0.2 eV. Each energy had a search for lower electronic states. rev-vdW-DF2's also tested for a magnet, and the other methods have spin only where it found one. In a bond or a structure the slab's atoms are marked (s) and the layer's (l), and z is from the slab's highest atom under the layer alone. Atoms count as bonded within 1.22 times the sum of their covalent radii plus 0.1 Å, and hollows of different stacking aren't told apart. Wavenumbers are with the slab held still, so by the reduced mass the stretch of a bond to one of its atoms is too low, by up to about half where that atom is much the lighter. The layer is held still too, so the stretch of a heavy atom's bond to one of its light atoms can be several times too low. The layer serves as the surface. Its atoms stay near their places in the lowest arrangement found in which all touch the slab, and none of the slab's moves by over about 1.8 Å. Each energy is taken against that layer alone. Whatever the equation names is added to the whole layer. Whether such a layer would form, or last at a process's temperature, isn't tested here. Each reactant and product is at its lowest found, in a cell of its own with the whole layer. But Si3H8* was sought by landing the free molecule, so a lower form may lie behind a barrier. A path may pass through such a form, and the values still count from the given one.", "the_layer_alone_in_rev-vdW-DF2": {"copies_by_their_bonds": {"Si to 1 Ru and 1 Si": 10, "Si to 2 Ru and 1 Si": 4}, "contacts_of_bonding_length_between_copies": {"Si–Si": 22}}, "search": "The learned potential PET-MAD began 18 scans and 40 guesses with the bonds half made, and refined the lowest. DFT tried 3 of its lowest paths, and a lower one may exist. Moves between sites are taken to be faster than the step.", "known_errors": ["Against 15 barriers of small molecules on Ru, Rh, Ir and NiAl, derived from measurements (three are those of functionals that match molecular beams, one of them RPBE), the mean absolute error was 0.41 eV (46% of the mean size) in rev-vdW-DF2, 0.50 (55%) in r²SCAN+rVV10, 0.35 (39%) in optB88-vdW and 0.16 (18%) in RPBE. On average rev-vdW-DF2 put the 7 from the gas 0.56 eV (77%) too low, the 5 splittings on the surface 0.29 eV (31%) too low and the 3 recombinations 0.28 eV (22%) too high. In rev-vdW-DF2, 29 differences between them of over 0.2 eV (0.87 on average) were 58% off, and 86% had the right sign. So rev-vdW-DF2 missed our pass mark (0.2 eV and 25%, with differences under 50% off and 85% right in sign). RPBE met it. Trends between faces are barely tested. No measured case had a halogen, a precursor or a large ligand, or was on Mo or a silicide.", "That check is of clean faces. Among spectators only two values were checked, water's binding among O on Ru and CO's barrier to burning among O on Rh (with 0.44 of a layer, against the measured 0.5), and the mean absolute error was 0.18 eV (20% of the mean size) in rev-vdW-DF2, 0.33 (37%) in r²SCAN+rVV10, 0.18 (21%) in optB88-vdW and 0.27 (30%) in RPBE. These are too few for a pass.", "A lower arrangement may exist. A fragment that is no step's reactant has seldom had such a start.", "Of 161 random states and tops on covered faces, a search twice as long from another seed found one lower by over 0.1 eV for 29 (18%), by 1.12 eV at most, and only a higher one for 25. It found one for 1 of the 2 that had none.", "In 14 random cases with no spin in the narrower cells, VASP's r²SCAN+rVV10 gave the saddles' heights over their two ends within 0.008 eV of this program's on average (1.0% of their mean size), and 0.04 eV at worst."], "outcome": "The top is a saddle that was converged on DFT's forces, with a negative curvature along its mode. DFT relaxations from its two sides gave the structures before and after it. Those could stop at 0.05 eV/Å, so either may be a shelf and no true minimum.", "top_above_the_reactants_eV": {"covered": {"rev-vdW-DF2": 0.61, "r²SCAN+rVV10": 0.67, "optB88-vdW": 0.67, "RPBE": 0.67, "range": "0.06 eV, 9% of their mean size (0.06 eV without RPBE)"}, "clean": {"rev-vdW-DF2": 0.67, "r²SCAN+rVV10": 0.69, "optB88-vdW": 0.6, "RPBE": 0.7}}, "top_above_the_free_molecule_eV": {"covered": {"rev-vdW-DF2": 0.08, "r²SCAN+rVV10": 0.16, "optB88-vdW": 0.03, "RPBE": 0.96, "range": "0.93 eV, 302% of their mean size (0.13 eV without RPBE)", "signs": "too near zero to tell"}, "clean": {"rev-vdW-DF2": -3.2, "r²SCAN+rVV10": -3.55, "optB88-vdW": -2.88, "RPBE": -1.65}}, "top_above_the_products_eV": {"covered": {"rev-vdW-DF2": 1.13, "r²SCAN+rVV10": 1.13, "optB88-vdW": 1.34, "RPBE": 1.2, "range": "0.21 eV, 18% of their mean size (0.21 eV without RPBE)"}, "clean": {"rev-vdW-DF2": 0.32, "r²SCAN+rVV10": 0.37, "optB88-vdW": 0.11, "RPBE": 0.31}}, "reaction_energy_eV": {"covered": {"rev-vdW-DF2": -0.52, "r²SCAN+rVV10": -0.46, "optB88-vdW": -0.67, "RPBE": -0.53, "range": "0.21 eV, 39% of their mean size (0.21 eV without RPBE)", "signs": "agree"}}, "rise_of_the_top_from_the_clean_face_eV": {"rev-vdW-DF2": 3.27, "r²SCAN+rVV10": 3.71, "optB88-vdW": 2.9, "RPBE": 2.62, "range": "1.09 eV, 35% of their mean size (0.81 eV without RPBE)", "signs": "agree"}, "rates": {"about": "By transition-state theory, at kT/h over the highest in free energy of the top and the two sides, with no tunnelling, diffusion or count of equivalent paths. Where two fragments meet, a constant is per site, and is to be multiplied by both coverages. The adsorbate's atoms vibrate harmonically on a rigid slab, with imaginary modes and those under 50 cm⁻¹ raised to that, which understates the entropy of what is loosely bound. They leave out the layer's own vibrations and the entropy of its arrangements.", "°C": [200, 300, 400], "forward": {"rev-vdW-DF2_zero_point_change_to_the_top_eV": -0.09, "rev-vdW-DF2_prefactor_over_the_top_at_300_°C_per_s": "9.1e+11", "log10_rate_constant_per_s": {"rev-vdW-DF2": [6.4, 7.4, 8.1], "r²SCAN+rVV10": [5.8, 6.9, 7.6], "optB88-vdW": [5.8, 6.9, 7.6], "RPBE": [5.8, 6.9, 7.7], "range": [0.6, 0.5, 0.5], "range_without_RPBE": [0.6, 0.5, 0.5]}}, "backward": {"rev-vdW-DF2_zero_point_change_to_the_top_eV": -0.08, "rev-vdW-DF2_prefactor_over_the_top_at_300_°C_per_s": "3.9e+12", "log10_rate_constant_per_s": {"rev-vdW-DF2": [1.3, 3.3, 4.7], "r²SCAN+rVV10": [1.4, 3.4, 4.8], "optB88-vdW": [-0.9, 1.5, 3.2], "RPBE": [0.6, 2.8, 4.3], "range": [2.3, 1.9, 1.6], "range_without_RPBE": [2.3, 1.9, 1.6]}}, "from_the_gas": {"about": "Of an ideal gas that is trapped at every collision, and then either leaves or takes this step, on 15 sites a nm².", "collisions_per_site_and_s_at_10_Pa": [8400.0, 7600.0, 7000.0], "log10_chance_per_collision": {"rev-vdW-DF2": [-5.1, -4.9, -4.8], "r²SCAN+rVV10": [-6.0, -5.6, -5.4], "optB88-vdW": [-4.6, -4.5, -4.4], "RPBE": [-14.6, -12.7, -11.4], "range": [10.0, 8.2, 7.0], "range_without_RPBE": [1.4, 1.1, 1.0]}}}, "in_rev-vdW-DF2": {"apart": {"Si3H8*": "no bond to the slab", "H*": "H to 1 Si", "SiH3SiHSiH3*": "Si to 1 Si"}, "along_the_path": {"before": {"eV_against_the_top_on_the_structures_mesh": -0.59, "parting_Si5–H7_Å": 1.5, "bonded": "no bond to the slab"}, "top": {"eV_against_the_top_on_the_structures_mesh": 0.0, "parting_Si5–H7_Å": 1.73, "bonded": "Si to 1 Si; H to 1 Si"}, "after": {"eV_against_the_top_on_the_structures_mesh": -0.57, "parting_Si5–H7_Å": 3.24, "bonded": "Si to 1 Si; H to 1 Si"}}, "at_the_top": {"bonds_to_the_slab_Å": {"Si5–Si(l)": [2.68], "H7–Si(l)": [1.78]}, "own_bonds_Å": {"Si1–H2": 1.5, "Si1–H3": 1.5, "Si1–H4": 1.5, "Si1–Si5": 2.38, "Si5–H6": 1.51, "Si5–H7": 1.73, "Si5–Si8": 2.36, "Si8–H9": 1.5, "Si8–H10": 1.5, "Si8–H11": 1.5}, "bader_charge_e": -0.28, "bader_charges_e": {"Si1": 1.9, "Si5": 0.89, "Si8": 1.92}, "work_function_eV": {"the_layer_alone": 4.31, "with_it": 4.61}, "wavenumbers_cm-1": "232i 36 46 66 92 108 122 136 216 332 382 401 413 457 521 541 635 653 721 814 844 895 907 908 912 1047 2048 2106 2121 2126 2128 2135 2147", "structure_Å": "Si1 0.00 0.00 5.62; H2 0.96 -0.97 5.00; H3 0.16 -0.07 7.11; H4 0.36 1.38 5.18; Si5 -2.25 -0.55 5.08; H6 -2.99 0.35 6.04; H7 -3.61 -0.61 4.03; Si8 -2.46 -2.78 5.79; H9 -3.79 -3.35 5.41; H10 -2.30 -2.87 7.28; H11 -1.39 -3.63 5.17; Si(l) -1.69 -0.21 2.48; Si(l) -4.32 -0.69 2.40"}}, "notes": ["Si3H8* is bound differently on the clean face (Si to 2 Ru (×3); H to 1 Ru (×2)), so the two faces' values are of unlike states.", "Si3H8* is taken as it lands from the gas, with no full bond from its Si to the slab. A form with one may be much lower, and may be the one in which it lands on another face.", "In RPBE the reactant lies above the free molecule at this structure, so barriers and rates from that state mean little there."], "doubts": ["Some of these results are doubtful; see the notes after them."], "notes_on_the_results": {"doubts": ["On PET-MAD 82 of 112 starts of Si3H8* on the clean face broke up, so it may split as it lands. Its state is only the lowest that stayed whole.", "H* moves distant atoms of the slab or the layer by up to 1.03 Å, so its energy may include a change of the face itself.", "SiH3SiHSiH3* moves an atom of the slab or the layer by 0.82 Å, so it doesn't simply lie on the face as that was cut.", "In rev-vdW-DF2 1 of 6 starts of SiH3SiHSiH3* on the clean face didn't stay as they were. The lowest of those became SiH3SiHSiH2* + H*, 0.81 eV above the given state, which may be short-lived.", "The top moves distant atoms of the slab or the layer by up to 0.42 Å, so its energy may include a change of the face itself.", "The clean face's top moves an atom of the slab by 0.78 Å, so it doesn't simply lie on the face as that was cut."]}, "run_times": ["a search for a fragment's layers with the learned potential PET-MAD (84 atoms): 1,604 s on 16 vCPUs (AMD EPYC).", "anneals by molecular dynamics, and relaxations with a learned potential, and not DFT (78 atoms): 102 s on one shared H100.", "relaxations with a learned potential, and not DFT (78 atoms): 2 s on one shared H100.", "rev-vdW-DF2 relaxation of a slab in our DFT code, 5 runs (78 atoms): 40 to 91 s each on 16 vCPUs (AMD EPYC).", "rev-vdW-DF2 single point on a slab in our DFT code, with a search for lower electronic states, 4 runs (78 to 89 atoms): 35 to 256 s each on 16 vCPUs (AMD EPYC, Intel Xeon).", "a search for a fragment's poses with the learned potential PET-MAD (89 atoms): 499 s on 16 vCPUs (AMD EPYC).", "a search for a step's saddles with the learned potential PET-MAD (89 atoms): 1,821 s on 16 vCPUs (Intel Xeon).", "rev-vdW-DF2 search for a saddle and its ends in our DFT code, with the learned potential PET-MAD choosing the steps (89 atoms): 698 s on 16 vCPUs (AMD EPYC).", "r²SCAN+rVV10 single point on a slab in our DFT code, with a search for lower electronic states, 2 runs (78 to 89 atoms): 99 to 134 s each on 16 vCPUs (AMD EPYC, Intel Xeon).", "optB88-vdW single point on a slab in our DFT code, with a search for lower electronic states, 2 runs (78 to 89 atoms): 30 to 36 s each on 16 vCPUs (AMD EPYC).", "RPBE single point on a slab in our DFT code, with a search for lower electronic states, 2 runs (78 to 89 atoms): 26 to 29 s each on 16 vCPUs (AMD EPYC).", "rev-vdW-DF2 force constants of an adsorbate by finite differences in our DFT code, 2 runs (89 atoms): 404 to 432 s each on 16 vCPUs (AMD EPYC)."]}